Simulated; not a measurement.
{"formula": "K2UO4", "space_group": "I4/mmm", "property": "point defect", "of": {"defect": "Ba on K's site"}, "method": {"name": "HSE06 supercell at one k-point, with the atoms held where r²SCAN left them after a search in PBEsol, and corrected for its size", "program": "VASP 6.6.1, with our DFT code for the band gap and the permittivities, and pydefect 0.10.1 for the correction"}, "notes": ["Charges from +1 to −1 were calculated, in a supercell of 49 atoms whose images lie 9.5 Å apart. There, at one mean-value k-point, away from Γ, VASP relaxed ten defect structures with PBEsol, and then, with r²SCAN, the best at each charge that the defect held. A relaxation stops, often at its first step in the second functional, once it is predicted to gain under 4 meV more in the first or 8 meV in the second, and that gain is counted. One that runs out of steps may have up to 50 meV left. The size correction (after Kumagai and Oba) uses a static permittivity of 6.1 to 14.8 by axis.", "Only the nearest neighbours are listed, so longer bonds may be left out.", "The remaining notes are on the crystal's structure and ground state.", "Where empty 5f levels set the gap, that in r²SCAN can be far narrower than a hybrid functional's, and we haven't tested it against measurement.", "With spin–orbit coupling a gap in r²SCAN is usually too narrow, so it needn't be nearer the real one than the gap without."], "caution": "Some of these results are doubtful; see the notes after them.", "values": {"host_band_gap_eV": 3.92, "stable_charges": [1, 0], "transition_levels": [{"charges": "+1/0", "above_valence_band_eV": 3.24, "below_conduction_band_eV": 0.68}]}, "structure": {"cell": {"a": 4.34, "c": 13.2}, "sites": [["K", "4e", 0, 0, 0.3491], ["U", "2a", 0, 0, 0], ["O", "4c", 0, 0.5, 0], ["O", "4e", 0, 0, 0.146]], "relaxed_in": "r²SCAN", "starting_structure": "a measured one from the Crystallography Open Database"}, "ground_state": {"method": "r²SCAN", "program": "our DFT code", "energy_above_hull_meV_per_atom": 0, "magnetic_order": "none"}, "notes_on_the_results": {"notes": ["VASP then ran HSE06 on two of the defect's structures and on the perfect cell, with the atoms held. Those are the states that were stable in r²SCAN or might become so, and the hybrid hasn't tested any other charge. The valence-band top is the perfect cell's highest level, moved by r²SCAN's step from its k-point to the true top, and the gap of 3.9 eV is HSE06's by our DFT code. These values leave out spin–orbit coupling, which narrows the ground state's gap by 0.57 eV.", "As the Fermi level rises through the gap, the defect's charge goes from +1 to 0. (+1/0) lies 3.24 eV above the valence-band top and 0.68 eV below the conduction-band bottom. No negative state was found to be stable in the gap.", "Counting from the valence-band top, the study from r²SCAN's energies, in the same gap, has (+1/0) at 2.84 eV.", "At a charge of +1, it has 9 O at 2.64 to 2.93 Å, where K had 9 O at 2.68 to 3.07 Å. At a charge of 0, with one unpaired electron and 89% of the atoms' spin on one U, it has 9 O at 2.64 to 2.92 Å, where K had 9 O at 2.68 to 3.07 Å.", "At a charge of 0, HSE06 leaves a force of 2.5 eV/Å, net of any in the perfect cell, on an atom, so that state might gain up to some tenths of an eV by relaxing.", "Much of the conduction-band bottom lies on U, whose 5f levels r²SCAN misplaces, so the defect's levels are less sure than usual. At a charge of −1 the extra electrons spread widely from each of the search's usual starting structures that settled in PBEsol, whose conduction band lies too low. A DX centre isn't ruled out.", "HSE06 often makes so wide a gap too narrow, by a few tenths of an eV or, in the widest, by over 2 eV, so levels may lie further from one edge or both than is given, and one just inside the true gap may be missed."], "on_the_method": {"known_error": "Twenty donors' levels were 0.13 eV from measured ones on average, but the eight deeper than 0.1 eV were 0.3 off and the worst 1.2."}}, "run_times": {"this_property": ["Our DFT code, r²SCAN single point (7 atoms, 72 k-points): 5 s on 4 vCPUs (AMD EPYC).", "Our DFT code, HSE06 single point (7 atoms, 72 k-points): 16 s on 16 vCPUs (AMD EPYC).", "Our DFT code, r²SCAN single point with band energies (7 atoms, 147 k-points, bands at 4 k-points): 8 s on 4 vCPUs (AMD EPYC).", "Our DFT code, r²SCAN DFPT Γ-point phonons, permittivity and Born charges with their ground state (7 atoms, 147 k-points, 256-point k-mesh for the field's response in a reduced basis, 576-point k-mesh for the sum of the electric susceptibility): 1.9 min on 16 vCPUs (AMD EPYC).", "pydefect, finite-size charge corrections, 10 runs: 2 to 3 s each on 4 vCPUs (AMD EPYC), summing to 22 s.", "Its runs, timed or not, include those on the perfect crystal, and the semilocal search for the defect's structures."]}}